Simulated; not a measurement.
{"step": "SiH3N(CH3)2* → SiH2N(CH3)2* + H*", "covered_by": "Ni*, 24 in the cell, or 22.9 a nm²", "face": "δ-Ni₂Si(100)", "about": "Part of a network of reactions for the thermal atomic layer deposition of Ni2Si on itself. The slab was cut from the crystal at rev-vdW-DF2's lattice (a = 5.016, b = 3.715, c = 7.040 Å), and is 6.9 Å thick, with its lowest 44% of atoms held and Ni outermost. In rev-vdW-DF2 it had the lowest surface energy, by only 1 to 3%, of 57 endings of 9 low-index faces that aren't polar, each in its smallest cell, at chemical potentials midway between those of the film's equilibria with its two neighbouring solids. In rev-vdW-DF2's tests of this slab with Cl, CO and an adatom, a finer k-mesh than the energies' moved an energy of adsorption by up to 0.007 eV (0.5%), a wider cell (where the site was the same) by 0.009 eV (0.7%), and more held layers by 0.07 eV (5.0%), where the percentages are of those energies' mean size. The film is taken to be this form of the crystal, though it may grow in another, or be amorphous.", "method": "Plane-wave PAW DFT in our DFT code. rev-vdW-DF2 made the structures and vibrations, from starts that learned potentials proposed, and r²SCAN+rVV10, optB88-vdW and RPBE are single points on those structures. optB88-vdW is close kin to rev-vdW-DF2, so their agreement shows little. RPBE has no dispersion, so it binds large fragments too weakly, to the slab and to each other. A star marks what is adsorbed. Energies are electronic, with no zero-point energy unless they say so. PET-MAD ran with D3 dispersion. The slab is Ni48Si24, with its lowest 32 atoms held, in a cell of 1.05 nm² by 27.5 Å, with a dipole correction. Its k-mesh is 2×2 shifted for structures and 3×3 for energies, which are extrapolated from a Gaussian smearing of 0.2 eV. Each energy had a search for lower electronic states. rev-vdW-DF2's also tested for a magnet, and the other methods have spin only where it found one. In a bond or a structure the slab's atoms are marked (s) and the layer's (l), and z is from the slab's highest atom under the layer alone. Atoms count as bonded within 1.22 times the sum of their covalent radii plus 0.1 Å, and hollows of different stacking aren't told apart. Wavenumbers are with the slab held still, so by the reduced mass the stretch of a bond to one of its atoms is too low, by up to about half where that atom is much the lighter. The layer is held still too, so the stretch of a heavy atom's bond to one of its light atoms can be several times too low. The layer serves as the surface. Its atoms stay near their places in the lowest arrangement found in which all touch the slab, and none of the slab's moves by over about 1.8 Å. Each energy is taken against that layer alone. Whatever the equation names is added to the whole layer. Whether such a layer would form, or last at a process's temperature, isn't tested here. Each reactant and product is at its lowest found, in a cell of its own with the whole layer. But SiH3N(CH3)2* was sought by landing the free molecule, so a lower form may lie behind a barrier. A path may pass through such a form, and the values still count from the given one.", "the_layer_alone_in_rev-vdW-DF2": {"copies_by_their_bonds": {"Ni to 1 Ni": 8, "Ni to 3 Ni and 2 Si": 4, "Ni to 3 Ni": 4, "Ni to 1 Ni and 1 Si": 4, "Ni to 4 Ni and 1 Si": 4}, "contacts_of_bonding_length_between_copies": {"Ni–Ni": 72}}, "search": "The learned potential PET-MAD began 18 scans and 40 guesses with the bonds half made, and refined the lowest. Another search began from a low pose of SiH3N(CH3)2* that DFT had relaxed. DFT tried only the lowest few paths, and a lower one may exist. Moves between sites are taken to be faster than the step.", "known_errors": ["Against 15 barriers of small molecules on Ru, Rh, Ir and NiAl, derived from measurements (three are those of functionals that match molecular beams, one of them RPBE), the mean absolute error was 0.41 eV (46% of the mean size) in rev-vdW-DF2, 0.50 (55%) in r²SCAN+rVV10, 0.35 (39%) in optB88-vdW and 0.16 (18%) in RPBE. On average rev-vdW-DF2 put the 7 from the gas 0.56 eV (77%) too low, the 5 splittings on the surface 0.29 eV (31%) too low and the 3 recombinations 0.28 eV (22%) too high. In rev-vdW-DF2, 29 differences between them of over 0.2 eV (0.87 on average) were 58% off, and 86% had the right sign. So rev-vdW-DF2 missed our pass mark (0.2 eV and 25%, with differences under 50% off and 85% right in sign). RPBE met it. Trends between faces are barely tested. No measured case had a halogen, a precursor or a large ligand, or was on Mo or a silicide.", "That check is of clean faces. Among spectators only two values were checked, water's binding among O on Ru and CO's barrier to burning among O on Rh (with 0.44 of a layer, against the measured 0.5), and the mean absolute error was 0.18 eV (20% of the mean size) in rev-vdW-DF2, 0.33 (37%) in r²SCAN+rVV10, 0.18 (21%) in optB88-vdW and 0.27 (30%) in RPBE. These are too few for a pass.", "A lower arrangement may exist. A fragment that is no step's reactant has seldom had such a start.", "Of 161 random states and tops on covered faces, a search twice as long from another seed found one lower by over 0.1 eV for 29 (18%), by 1.12 eV at most, and only a higher one for 25. It found one for 1 of the 2 that had none.", "In 14 random cases with no spin in the narrower cells, VASP's r²SCAN+rVV10 gave the saddles' heights over their two ends within 0.008 eV of this program's on average (1.0% of their mean size), and 0.04 eV at worst."], "outcome": "The top is a saddle that was converged on DFT's forces, with a negative curvature along its mode. DFT relaxations from its two sides gave the structures before and after it. Those could stop at 0.05 eV/Å, so either may be a shelf and no true minimum.", "top_above_the_free_molecule_eV": {"covered": {"rev-vdW-DF2": -2.63, "r²SCAN+rVV10": -2.83, "optB88-vdW": -2.48, "RPBE": -1.32, "range": "1.51 eV, 65% of their mean size (0.35 eV without RPBE)", "signs": "agree"}, "clean": {"rev-vdW-DF2": -2.1, "r²SCAN+rVV10": -2.43, "optB88-vdW": -1.98, "RPBE": -1.07}}, "rise_of_the_top_from_the_clean_face_eV": {"rev-vdW-DF2": -0.53, "r²SCAN+rVV10": -0.4, "optB88-vdW": -0.5, "RPBE": -0.25, "range": "0.28 eV, 67% of their mean size (0.13 eV without RPBE)", "signs": "agree"}, "in_rev-vdW-DF2": {"apart": {"H*": "H to 3 Ni"}, "along_the_path": {"before": {"eV_against_the_top_on_the_structures_mesh": -0.1, "parting_Si10–H11_Å": 1.7, "bonded": "N to 1 Ni; Si to 3 Ni; H to 1 Ni; H to 2 Ni"}, "top": {"eV_against_the_top_on_the_structures_mesh": 0.0, "parting_Si10–H11_Å": 2.02, "bonded": "N to 1 Ni; Si to 3 Ni; H to 1 Ni; H to 2 Ni"}, "after": {"eV_against_the_top_on_the_structures_mesh": -0.14, "parting_Si10–H11_Å": 2.77, "bonded": "N to 1 Ni; Si to 3 Ni; H to 2 Ni (×2)"}}, "at_the_top": {"bonds_to_the_slab_Å": {"N5–Ni(l)": [2.03], "Si10–Ni(l)": [2.14, 2.26, 2.58], "H11–Ni(l)": [1.54], "H12–Ni(l)": [1.6, 1.68]}, "own_bonds_Å": {"C1–N5": 1.48, "N5–C6": 1.48, "N5–Si10": 1.83, "Si10–H13": 1.5}, "bader_charge_e": 0.14, "bader_charges_e": {"C1": 0.29, "N5": -1.34, "C6": 0.3, "Si10": 1.9}, "work_function_eV": {"the_layer_alone": 4.95, "with_it": 4.2}, "moment_of_the_cell_μB": {"the_layer_alone": 10.81, "with_it": 8.43}, "wavenumbers_cm-1": "546i 65 98 146 173 222 235 247 275 329 387 405 418 458 559 585 797 906 978 1016 1077 1112 1132 1215 1342 1387 1411 1419 1433 1438 1450 1685 2077 2888 2904 2963 2980 2995 3027", "structure_Å": "C1 0.00 0.00 4.65; H2 -0.07 0.77 3.87; H3 -0.34 0.43 5.61; H4 1.05 -0.30 4.75; N5 -0.83 -1.17 4.30; C6 -0.73 -2.19 5.37; H7 0.32 -2.52 5.46; H8 -1.07 -1.78 6.33; H9 -1.35 -3.07 5.12; Si10 -2.52 -0.91 3.66; H11 -2.48 1.11 3.57; H12 -2.22 -2.71 2.78; H13 -3.33 -1.53 4.76; Ni(l) -0.51 -2.06 2.50; Ni(l) -2.77 -1.69 1.55; Ni(l) -3.35 0.62 2.41; Ni(l) -2.21 -3.95 1.77"}}, "notes": ["In rev-vdW-DF2 the minimum just before the top lies 0.68 eV below the lowest state that the reactant's own search found, so no energy or rate is taken from that state."], "doubts": ["Some of these results are doubtful; see the notes after them."], "notes_on_the_results": {"doubts": ["H* has a moment in r²SCAN+rVV10 that differs from rev-vdW-DF2's by over 2 μB, so that energy may include the slab's own magnetism.", "The top has a moment in r²SCAN+rVV10 that differs from rev-vdW-DF2's by over 2 μB, so that energy may include the slab's own magnetism.", "The layer alone has a moment in r²SCAN+rVV10 that differs from rev-vdW-DF2's by over 2 μB, so that energy may include the slab's own magnetism."]}, "run_times": ["a search for a fragment's layers with the learned potential PET-MAD (97 atoms): 2,556 s on 16 vCPUs (AMD EPYC).", "anneals by molecular dynamics, and relaxations with a learned potential, and not DFT (96 atoms): 114 s on one shared H100.", "relaxations with a learned potential, and not DFT (96 atoms): 1 s on one shared H100.", "rev-vdW-DF2 relaxation of a slab in our DFT code, 5 runs (96 atoms): 242 to 462 s each on 16 vCPUs (AMD EPYC, Intel Xeon).", "rev-vdW-DF2 single point on a slab in our DFT code, with a search for lower electronic states, 3 runs (96 atoms): 281 to 377 s each on 16 vCPUs (AMD EPYC, Intel Xeon).", "a search for a fragment's poses with the learned potential PET-MAD (109 atoms): 1,598 s on 16 vCPUs (AMD EPYC).", "a search for a step's saddles with the learned potential PET-MAD, 2 runs (109 atoms): 1,837 to 1,943 s each on 16 vCPUs (AMD EPYC, Intel Xeon).", "rev-vdW-DF2 search for a saddle and its ends in our DFT code, with the learned potential PET-MAD choosing the steps, 3 runs (109 atoms): 1,265 to 3,006 s each on 16 vCPUs (AMD EPYC, Intel Xeon).", "r²SCAN+rVV10 single point on a slab in our DFT code, with a search for lower electronic states (96 atoms): 3,176 s on 16 vCPUs (Intel Xeon).", "optB88-vdW single point on a slab in our DFT code, with a search for lower electronic states (96 atoms): 814 s on 16 vCPUs (Intel Xeon).", "RPBE single point on a slab in our DFT code, with a search for lower electronic states (96 atoms): 301 s on 16 vCPUs (Intel Xeon).", "rev-vdW-DF2 single point on a slab in our DFT code, with a search for lower electronic states (109 atoms): 262 s on 32 vCPUs (Intel Xeon).", "r²SCAN+rVV10 single point on a slab in our DFT code, with a search for lower electronic states (109 atoms): 787 s on 32 vCPUs (AMD EPYC).", "optB88-vdW single point on a slab in our DFT code, with a search for lower electronic states (109 atoms): 1,124 s on 32 vCPUs (Intel Xeon).", "RPBE single point on a slab in our DFT code, with a search for lower electronic states (109 atoms): 261 s on 32 vCPUs (Intel Xeon).", "rev-vdW-DF2 force constants of an adsorbate by finite differences in our DFT code, 3 runs (109 atoms): 1,131 to 1,886 s each on 16 vCPUs (AMD EPYC, Intel Xeon)."]}